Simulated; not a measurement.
{"formula": "C6H14ClGdN10O7", "space_group": "P-1", "property": "refractive index and optical absorption", "method": {"name": "r²SCAN+rVV10 by independent particles, moved to HSE06's gap, without excitons, local fields, phonons or spin–orbit coupling", "program": "dft", "known_error": "We have no test on magnets, and in our tests on 54 other crystals with direct gaps over 1.2 eV, it missed the refractive index measured below the gap by 3% on average."}, "notes": ["Coordinates of k are in the reciprocal axes of the conventional cell.", "The remaining notes are on the crystal's structure and ground state.", "The gap in r²SCAN+rVV10 is typically 20 to 30% too narrow, by our tests.", "r²SCAN+rVV10 can choose the wrong magnetic order, or give one to a crystal that really has none."], "caution": "The crystal's structure or ground state is in some doubt; see the notes after the results.", "values": {"refractive_index_at_long_wavelengths": 1.66, "electronic_permittivity": 2.75, "refractive_index_at_589_nm": 1.68, "refractive_index_at_589_nm_by_polarisation": {"at 35° from c": 1.6, "at 34° from a": 1.68, "at 31° from b": 1.76}, "birefringence_at_long_wavelengths": 0.155, "birefringence_at_589_nm": 0.163, "abbe_number": 47, "onset_of_direct_absorption_at_1_per_μm_eV": 5.55, "onset_above_band_gap_eV": 0.12, "onset_of_direct_absorption_at_10_per_μm_eV": 5.73, "direct_absorption_at_589_nm_per_μm": 0, "efficiency_of_an_ideal_solar_cell_0.5_μm_thick_by_direct_absorption_percent": 0.0}, "structure": {"cell": {"a": 9.019, "b": 10.056, "c": 9.894, "alpha": 61.14, "beta": 76.87, "gamma": 86.73}, "sites": [["Gd", "2i", 0.151, 0.1152, 0.0328], ["C", "2i", 0.0899, 0.2285, 0.7217], ["C", "2i", 0.1067, 0.2723, 0.5486], ["C", "2i", 0.2248, 0.8321, 0.9331], ["C", "2i", 0.2456, 0.5156, 0.9034], ["C", "2i", 0.358, 0.7413, 0.9049], ["C", "2i", 0.3653, 0.4097, 0.4237], ["O", "2i", 0.0094, 0.1093, 0.826], ["O", "2i", 0.0601, 0.099, 0.2906], ["O", "2i", 0.093, 0.7844, 0.9492], ["O", "2i", 0.1618, 0.3059, 0.7566], ["O", "2i", 0.2621, 0.9501, 0.9337], ["O", "2i", 0.3166, 0.9449, 0.2073], ["O", "2i", 0.4156, 0.1924, 0.8993], ["N", "2i", 0.1649, 0.5457, 0.3851], ["N", "2i", 0.2134, 0.585, 0.7588], ["N", "2i", 0.2118, 0.4027, 0.447], ["N", "2i", 0.2262, 0.3677, 0.0079], ["N", "2i", 0.2848, 0.349, 0.1303], ["N", "2i", 0.2862, 0.6337, 0.3266], ["N", "2i", 0.3143, 0.5838, 0.9633], ["N", "2i", 0.336, 0.4761, 0.1063], ["N", "2i", 0.4134, 0.5559, 0.348], ["N", "2i", 0.4504, 0.2889, 0.4726], ["H", "2i", -0.0035, 0.2978, 0.5174], ["H", "2i", 0.0475, 0.9215, 0.6543], ["H", "2i", 0.1222, 0.0632, 0.3693], ["H", "2i", 0.1492, 0.1762, 0.5316], ["H", "2i", 0.1584, 0.5162, 0.7351], ["H", "2i", 0.1843, 0.6944, 0.7164], ["H", "2i", 0.2947, 0.835, 0.247], ["H", "2i", 0.3206, 0.9523, 0.3015], ["H", "2i", 0.4076, 0.7952, 0.7774], ["H", "2i", 0.4086, 0.1876, 0.4934], ["H", "2i", 0.445, 0.7448, 0.9636], ["H", "2i", 0.4501, 0.291, 0.8037], ["H", "2i", 0.4709, 0.1162, 0.8781], ["H", "2i", 0.4357, 0.6888, 0.5715], ["Cl", "2i", 0.2791, 0.9603, 0.522]], "relaxed_in": "r²SCAN+rVV10", "starting_structure": "a measured one from the Crystallography Open Database"}, "ground_state": {"method": "r²SCAN+rVV10", "program": "dft", "energy_above_hull_meV_per_atom": 186, "magnetic_order": "ferromagnetic", "kind_of_order_is_decided_in_this_method": false}, "notes_on_the_results": {"notes": ["Every transition is moved up by 1.29 eV, which makes the least direct gap 5.46 eV, as in HSE06. The band gap in HSE06 is 5.42 eV, and without phonons nothing is absorbed between the two.", "The transition across r²SCAN+rVV10's least direct gap, at the zone-boundary point k = (0, 0.5, 0), is weak: its Kane energy 2|p|²/m is 0.05 eV, as a mean over polarisations. The first transition at that point whose mean Kane energy is 1 eV or more lies 0.45 eV higher.", "Some polarisation reaches 1 per μm at 5.46 eV, and at 5.85 eV all of them do, a spread of 0.39 eV. The first polarisation lies nearly perpendicular to the bc plane and the last at 15° from c, 84° apart. In between, the strongest absorption falls back to 1.8 per μm, at 5.52 eV.", "Up to 12 eV, the mean ε₂, smoothed by 0.1 eV, has 6 peaks, of which the lowest in energy and the most prominent are 1.0 at 5.8 eV, 1.2 at 6.3 eV, 3.1 at 7.5 eV and 2.3 at 8.3 eV.", "In a magnet one shift for all transitions is crude, and those within an ion's own shell, which colour many such crystals, are missing. Local fields would lower the index and the absorption most for light polarised perpendicular to its chains. r²SCAN+rVV10 misplaces the f levels of Gd, so the transitions from or to them are unreliable.", "The onsets share the error of HSE06's gap. In our tests on crystals other than halides to which it gave 4 to 6 eV, HSE06 missed 14 measured band gaps by 0.4 eV on average, nearly always too narrow, and 28 edges of absorption by as much, either way.", "The remaining notes are on the crystal's structure and ground state.", "Its volume ends 6% smaller than in the measured structure from which it began. The calculation leaves out thermal and zero-point expansion.", "The magnetic order is undecided, since the lowest states are too close to rank with confidence.", "The gap depends on the order: in r²SCAN+rVV10 and on the same k-points, another state, with opposed spins and no net moment, has a gap that is 0.05 eV wider."]}, "run_times": {"this_property": ["HSE06 single point with band energies (78 atoms, 8 k-points, bands at 4 k-points, spin-polarised): 87 s on 32 vCPUs (Intel Xeon).", "r²SCAN+rVV10 single point with independent-particle optics (78 atoms, 60 k-points, 372 bands, k·p interpolation between the k-points, spin-polarised): 4.1 min on 16 vCPUs (AMD EPYC).", "r²SCAN+rVV10 single point with independent-particle optics (78 atoms, 60 k-points, 1 k-point for the optics, 141 empty bands, spin-polarised): 4.7 min on 16 vCPUs (AMD EPYC).", "Together these used 3.1 vCPU-hours."]}}